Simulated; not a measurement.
{"property": "capture of carriers at a defect's level", "host": "bixbyite In₂O₃", "formula": "In2O3", "space_group": "Ia-3", "defect": "a vacancy of O next to an interstitial H", "symbol": "v_O–H_i", "level": "(+2/+1)", "method": "Every value is calculated by DFT, and not measured, in our plane-wave PAW DFT code. Each is under its method's name: the screened hybrid HSE06; DD-r²SCAN, which is r²SCAN with a share of 1/ε∞ = 0.232 of unscreened exact exchange; the middle-range hybrid HISS; or plain r²SCAN, whose gap is too narrow. The cell has 160 sites, on r²SCAN's lattice, with one mean-value k-point and smooth cutoffs centred on 510 eV (HSE06 and HISS) and 540 eV (DD-r²SCAN and r²SCAN). Each charge's start came from a search of many sites, shapes and spins in r²SCAN and HSE06, on an earlier build. HSE06 relaxed those starts. To find two states that a downhill path joins, one charge's structure is then given the other charge and relaxed. Each method relaxed both states at those spins, and followed each along the line through the minima, with closed shells kept unpolarised. Lower electronic states were searched for at both minima's structures, and not at the other points. The points take a looser SCF tolerance than the default, which moved a test's energy by under 0.2 meV. Where the carrier leaves its orbital on the defect, the difference of the two curves is extended as a straight line. Levels have Kumagai and Oba's correction (Phys. Rev. B 89, 195205), and count from that method's own band edges. The ions beyond the cell are added, as a second vibration that a point charge displaces, to the relaxation energies, Huang–Rhys factors, light, barriers and cross-sections. Cross-sections follow Alkauskas, Yan and Van de Walle (Phys. Rev. B 90, 075202), on each method's anharmonic curves. All take HSE06's electron–phonon coupling with the bands within 26 meV of the edge, uncorrected for the cell's charge, and a point charge's Sommerfeld factor at HSE06's harmonic mean mass. That analysis is by our own code. There is no spin–orbit coupling, dispersion term, vibrational entropy or narrowing of the gap by vibrations.", "lab_check": {"result": "This kind missed most of the marks that were set before it was compared with measurements. Only its levels passed. The figures are HSE06's, mostly for Si, Ge and GaN, and no gate oxide or silicon nitride was checked.", "levels": "Passed in HSE06 and DD-r²SCAN, and missed in the other two. 55 of 57 were found, and missed by 0.13 eV on average (10% of the gap), and by up to 0.67. DD-r²SCAN's missed by 0.13, HISS's by 0.18 and r²SCAN's by 0.28. Differences within a host missed by 0.14 eV, which is 90% of their mean size, though those over 0.2 eV had the right sign in 93% of pairs. The only three in oxides (Ga₂O₃ and ZnO) were all about 0.4 eV too shallow (34 to 71% of their depth). HSE06's gaps of GaN and AlN are 8% too narrow, and the other hybrids' 5 to 16% too wide. Oxides' gaps may be further off.", "relaxation_energies": "Missed. 20 were too large by 0.17 eV on average (53% of the measured mean), as an offset and not a factor, and the other hybrids' were larger still. In GaN about 0.07 eV of that comes from how the measured ones are defined. Changes within a host were good to 28%, and those over 0.1 eV had the right sign in 96% of pairs. Ten phonon energies were 37% too low, largely as they leave out the ions beyond the cell.", "light": "Missed. All 16 energies were too low, by 0.45 eV on average (17%; DD-r²SCAN's missed by 12% and HISS's by 11%) and by up to 1.3 in ZnO, though changes over 0.2 eV within a host all had the right sign. Ten widths in GaN were within 11% on average, but their order was unreliable.", "cross_sections": "Missed badly. 30 of 44 got a value. The 16 that release under three times their relaxation energy were off by a median factor of 10, and by up to 10⁵. The other 14 were off by a median factor of about 6,000, and by up to 10¹⁰ or more, nearly all too low, as were all 7 at attractive centres.", "barriers": "Missed. The cross-sections' own had a value for only 11, which missed by 0.02 eV on average, or as much as their size. Of the 16 classical barriers on the curves, 8 were under 0.1 eV, and the rest were 0.12 to 2.3 eV. So a high barrier or a small cross-section here doesn't show that the real capture is slow."}, "known_error": "A random sample, of 69 levels of 25 defects, was repeated in HSE06 in a cell about twice as large, at one k-point. In gaps over 2 eV the levels moved by 0.3% of the gap on average, the relaxation energies by 1.5% of their mean and the barriers by 5% of theirs. In narrower gaps those were 1.3%, 7% and 27%, the last mostly in a few cases. Cross-sections typically moved under twofold, but at worst by over 10⁵ (in Ge). By the later, fuller set of those repeats, about one in nine distances between the minima, and one in seven Huang–Rhys factors, moved by 10% or more. Searching 26 crossings in all coordinates changed their barriers by about 20% of their mean, and lowered 5 by over 0.1 eV. In a small cell, VASP's HSE06 repeated 172 sums of the two relaxation energies to 0.3% of their mean in the wider gaps, and to 0.5% in the narrower. In one more it ended in another electronic state, and was 55% higher. A barrier that rests on an extended curve is rough. Searching 61 defects again, with three times the random moves, found a lower state at 7 of their 183 stable charges (4%).", "definitions": "Q is the mass-weighted distance along the straight line from the higher charge's minimum (x = 0) to the lower's (x = 1). A charge's relaxation energy is its energy at the other's structure above its own minimum. Its phonon energy is from the cell's curvature along Q about that minimum, and its Huang–Rhys factor counts the phonons in its relaxation. A barrier on the curves is the least classical energy at which the two states meet, with the carrier at its band's edge. Tunnelling or a crossing off the line can make a real activation energy far lower, and a repulsive centre's field adds to it. Marcus's is (released − λ)²/4λ, for the mean relaxation energy λ, where the two are within twofold. A capture is inverted if it releases more than the final charge's relaxation energy. Light's energies are vertical ones, between the level and that band's edge. They're given where they lie in the gap and both charges keep the carrier on the defect, and don't show that it glows. A width is at half height, for a Gaussian. It takes one vibration along the line for all those in the cell, and so is narrower than they would give wherever soft and stiff ones both take part. A cross-section is for direct capture by many phonons alone, into one final structure, and is the coefficient over √(3kT/m), with the density-of-states mass. It leaves out capture through excited or hydrogen-like states, other vibrations, Auger capture and light, so a real one can be far larger. The carrier is taken to be in its band, though many oxides trap holes by themselves. A host's atom between the sites, with an empty site beside it, has sometimes just swung aside by about 1 Å, with its bonds whole. A small v is a vacancy.", "notes_with_values_in_HSE06_unless_they_name_another_method": ["In this host HSE06 traps a hole with no defect, about 0.12 eV from its band's edge. So a defect binds one only by as much as its level is deeper than that.", "Some of these results are doubtful; see the notes after them."], "band_gap_eV": {"HSE06": 2.6, "DD-r²SCAN": 3.52, "HISS": 3.55, "r²SCAN": 1.67}, "level_above_valence_band_eV": {"HSE06": 2.42, "DD-r²SCAN": 2.98, "HISS": 3.09, "r²SCAN": 1.62}, "distance_between_the_minima_u½Å": {"HSE06": 3.06, "DD-r²SCAN": 3.03, "HISS": 3.36, "r²SCAN": 2.42}, "longest_move_of_an_atom_Å": {"HSE06": 0.16, "DD-r²SCAN": 0.17, "HISS": 0.19, "r²SCAN": 0.12}, "part_of_each_relaxation_energy_from_ions_beyond_the_cell_eV": 0.22, "states": [{"charge": 2, "net_spin_μB": 1, "structure_in_HSE06": "One H lies between the sites, with 1 O at 0.98 Å. A 4-fold site of O is empty, 3.17 Å from the H.", "relaxation_energy_eV": {"HSE06": 0.55, "DD-r²SCAN": 0.67, "HISS": 0.8, "r²SCAN": 0.38}, "phonon_energy_meV": {"HSE06": 13, "DD-r²SCAN": 18, "HISS": 18, "r²SCAN": 11}, "Huang_Rhys_factor": {"HSE06": 29.0, "DD-r²SCAN": 28.0, "HISS": 35.0, "r²SCAN": 17.0}}, {"charge": 1, "net_spin_μB": 0, "structure_in_HSE06": "One H lies between the sites, with 1 O at 0.98 Å. A 4-fold site of O is empty, 3.18 Å from the H.", "relaxation_is_a_rough_one_from_an_extended_curve_in": "HSE06, DD-r²SCAN, HISS and r²SCAN", "relaxation_energy_eV": {"HSE06": 0.4, "DD-r²SCAN": 0.43, "HISS": 0.51, "r²SCAN": 0.29}, "phonon_energy_meV": {"HSE06": 13, "DD-r²SCAN": 17, "HISS": 18, "r²SCAN": 11}, "Huang_Rhys_factor": {"HSE06": 16.0, "DD-r²SCAN": 16.0, "HISS": 19.0, "r²SCAN": 9.3}}], "electron_capture": {"reaction": "v_O–H_i(+2) + e⁻ → v_O–H_i(+1)", "centre": "attractive", "energy_released_eV": {"HSE06": 0.18, "DD-r²SCAN": 0.54, "HISS": 0.46, "r²SCAN": 0.05}, "barrier_rests_on_an_extended_curve_in": "HSE06, DD-r²SCAN and HISS", "barrier_on_the_curves_eV": {"HSE06": 0.03, "DD-r²SCAN": 0.01, "HISS": 0.0, "r²SCAN": 0.05}, "Marcus's_barrier_eV": {"HSE06": 0.04, "DD-r²SCAN": 0.0, "HISS": 0.01, "r²SCAN": 0.06}, "absorbed_light_that_frees_the_carrier_eV": {"HSE06": 0.73, "DD-r²SCAN": 1.21, "HISS": 1.26, "r²SCAN": 0.43}, "no_cross_section": "No usable electron–phonon coupling was obtained."}, "hole_capture": {"reaction": "v_O–H_i(+1) + h⁺ → v_O–H_i(+2)", "centre": "repulsive", "energy_released_eV": {"HSE06": 2.42, "DD-r²SCAN": 2.98, "HISS": 3.09, "r²SCAN": 1.62}, "Marcus's_barrier_eV": {"HSE06": 2.02, "DD-r²SCAN": "over 2.5", "HISS": 2.26, "r²SCAN": 1.23}, "emitted_light_eV": {"HSE06": 1.88, "DD-r²SCAN": 2.31, "HISS": 2.29, "r²SCAN": 1.24}, "its_width_at_0_K_eV": {"HSE06": 0.37, "DD-r²SCAN": 0.4, "HISS": 0.42, "r²SCAN": 0.34}, "doubts_on_the_cross_section": "In HSE06 the capture releases over three times its relaxation energy, where one vibration gives far too little, and other routes usually take over. The coupling along the line is very weak, as it is where symmetry forbids it, so other vibrations, or a band just past the edge, may carry the capture. A point charge overstates the repulsion of so heavy or weakly screened a carrier.", "direct_multiphonon_cross_section_at_300_K_cm²": {"HSE06": "under 1e-24", "DD-r²SCAN": "under 1e-24", "HISS": "under 1e-24", "r²SCAN": "under 1e-24"}, "in_HSE06": {"coupling_eV_per_u½Å": 0.001, "coupling_taken_at": "v_O–H_i(+1)", "Sommerfeld_factor_at_300_K": 3.1e-06}}, "agreement_between_methods": {"the_level_lies": {"in the gap's upper half": "HSE06, DD-r²SCAN, HISS and r²SCAN"}, "the_lower_barrier_on_the_curves_is": {"the electron's": "HSE06, DD-r²SCAN, HISS and r²SCAN"}, "the_electron's_capture_is": {"not inverted": "HSE06, HISS and r²SCAN", "inverted": "DD-r²SCAN"}, "the_hole's_capture_is": {"inverted": "HSE06, DD-r²SCAN, HISS and r²SCAN"}, "range_of_λ_among_the_hybrids_as_percent_of_its_mean": 33}, "atoms_in_HSE06": {"orbital_that_takes_the_carrier": "By Löwdin's projections at x = 0.5 and one k-point, which can make like atoms differ, it has 10% on In1 (mostly p), 8% on In3 (mostly p), 5% on In5 (mostly p) and 5% on In4 (mostly p), and 19% on the half of the atoms that is furthest from the defect.", "bonds_and_near_distances_that_change_most_Å_from_+2_to_+1": ["In3–In1 4.053 → 3.760", "In5–In1 4.135 → 3.887", "In3–In5 3.645 → 3.483", "In9–O6 2.342 → 2.260", "In1–O8 2.148 → 2.227", "In3–O7 2.103 → 2.166", "In8–O5 2.284 → 2.222", "O5–In1 2.154 → 2.208", "O2–In2 2.268 → 2.216"], "shortest_distances_between_a_vacancy's_neighbours_Å": ["In–In 3.55 → 3.39 (3.37 in the perfect crystal)", "In–In 3.55 → 3.43 (3.36 in the perfect crystal)", "In–In 3.65 → 3.48 (3.36 in the perfect crystal)", "In–In 3.64 → 3.52 (3.37 in the perfect crystal)", "In–In 4.05 → 3.76 (3.84 in the perfect crystal)", "In–In 4.14 → 3.89 (3.86 in the perfect crystal)"], "columns": "atom | place at x = 0, in Å from the defect's middle | move to x = 1, in Å | moments at x = 0 and 1, in μB | Bader charges likewise", "nearest_atoms": ["H1 | 0.88 1.08 0.76 | 0.00 0.02 0.01 | 0.00 0.00 | 0.61 0.61", "O1 | 1.54 1.50 1.35 | 0.00 0.00 0.01 | 0.00 0.00 | -1.32 -1.32", "O2 | -0.40 1.59 -0.38 | 0.01 0.05 0.00 | 0.03 0.00 | -1.32 -1.32", "In1 | -1.89 -2.25 -2.38 | 0.06 0.08 0.13 | 0.11 0.00 | 1.78 1.57", "In2 | 0.66 3.36 0.55 | -0.01 0.00 0.00 | 0.01 0.00 | 1.96 1.96", "In3 | -1.92 0.43 0.66 | 0.01 -0.10 -0.10 | 0.10 0.00 | 1.82 1.67", "In4 | 0.42 0.42 -2.02 | -0.04 -0.04 0.01 | 0.07 0.00 | 1.85 1.79", "In5 | 0.84 -1.96 0.71 | -0.09 0.03 -0.08 | 0.07 0.00 | 1.86 1.78", "O3 | -0.48 -0.65 1.87 | -0.01 -0.01 0.06 | 0.02 0.00 | -1.31 -1.31", "O4 | 1.76 -0.67 -0.78 | 0.06 0.02 -0.02 | 0.03 0.00 | -1.31 -1.31", "In6 | 3.30 0.29 0.58 | -0.01 -0.02 0.00 | 0.01 0.00 | 1.97 1.97", "In7 | 1.01 0.26 3.20 | -0.01 -0.01 0.00 | 0.01 0.00 | 1.97 1.96", "O5 | -0.43 -1.02 -3.36 | 0.01 0.03 -0.10 | 0.04 0.00 | -1.30 -1.30", "O6 | -2.74 -3.23 -0.74 | -0.06 -0.07 0.02 | 0.03 0.00 | -1.31 -1.31", "O7 | -2.85 1.81 1.94 | 0.04 -0.05 -0.03 | 0.00 0.00 | -1.31 -1.32", "In8 | -1.86 0.36 -4.48 | 0.01 -0.01 -0.01 | 0.01 0.00 | 1.97 1.97", "O8 | -3.29 -3.41 -3.54 | 0.04 0.04 0.04 | 0.00 0.00 | -1.31 -1.31", "In9 | -4.04 -4.74 -1.96 | 0.01 0.02 0.01 | 0.01 0.00 | 1.97 1.97"]}, "curves_in_HSE06": {"columns": "x | Q in u½Å | the cell's energy in eV above its own minimum, of v_O–H_i(+2) | of v_O–H_i(+1). Brackets mark a point that the curve leaves out, as one charge's electrons are changing their state there or before it, and a dash one that wasn't obtained.", "points": ["-2.77 | -8.50 | 2.605 | (2.867)", "-2.17 | -6.65 | 1.412 | (1.680)", "-1.77 | -5.41 | 0.832 | (1.096)", "-0.76 | -2.32 | 0.099 | (0.301)", "0.00 | 0.00 | 0.000 | (0.105)", "0.25 | 0.77 | 0.014 | (0.067)", "0.50 | 1.53 | 0.065 | 0.035", "0.75 | 2.30 | 0.165 | 0.010", "1.00 | 3.06 | 0.323 | 0.000", "1.96 | 6.01 | 1.560 | 0.291", "2.32 | 7.11 | 2.298 | 0.625", "2.86 | 8.76 | 3.657 | 1.420", "3.40 | 10.41 | (5.268) | 2.615"]}, "repeats": {"HSE06_in_80_sites_at_one_k_point": {"note": "A relaxation energy is a rough one, from an extended curve.", "level_above_valence_band_eV": 2.45, "distance_u½Å": 2.89, "relaxation_energies_eV": [0.56, 0.41], "barriers_eV": {"electron": 0.04, "hole": 0.96}}, "HSE06_in_320_sites_at_one_k_point": "It gave no curves."}, "host_crystal": {"primitive_cell_Å": ["5.0785 5.0785 5.0785", "5.0785 -5.0785 -5.0785", "-5.0785 5.0785 -5.0785"], "supercell_matrix": [[-1, 1, 0], [-1, -1, -2], [-1, -2, -1]], "nearest_image_Å": 14.4, "means_over_directions_in_r²SCAN": {"optical_permittivity": 4.31, "static_permittivity": 10.5, "mean_longitudinal_optical_phonon_meV": 70}, "masses_of_one_band_and_valley_in_HSE06": {"electron": {"density_of_states": 0.22, "harmonic_mean": 0.22}, "hole": {"density_of_states": 5.0, "harmonic_mean": 4.4}}}, "notes_on_the_results": {"notes_with_values_in_HSE06_unless_they_name_another_method": ["v_O–H_i(+2) is never the lowest charge (a negative U), by at least 0.24 eV: +3 and +1 are equal at 2.02 eV from the valence band's edge.", "This v_O–H_i(+1) lies 0.64 eV above the lowest that was found at that charge, and so is metastable. The level between the two charges' lowest states is at 1.78 eV from the valence band's edge.", "In the search for starts this pair at +2 lay above its separated parts at every Fermi level, so there it isn't bound, and would last only while they can't move."]}, "run_times": ["HSE06 relaxation and search for lower electronic states in our DFT code, 4 runs (160 atoms): 20 to 52 s each on one H200.", "HSE06 in our DFT code: both charges' relaxations, the points of both curves, and the searches for lower electronic states, 2 runs (80 to 160 atoms): 83 to 181 s each on one H200.", "HSE06 relaxation of the perfect supercell, and band edges in the primitive cell, in our DFT code, 2 runs (80 to 160 atoms): 11 to 18 s each on one H200.", "HSE06 electron–phonon couplings with the band edges in our DFT code, 2 runs (160 to 320 atoms): 230 to 527 s each on one H200.", "DD-r²SCAN in our DFT code: both charges' relaxations, the points of both curves, and the searches for lower electronic states (160 atoms): 245 s on one H200.", "DD-r²SCAN relaxation of the perfect supercell, and band edges in the primitive cell, in our DFT code (160 atoms): 17 s on one H100.", "HISS in our DFT code: both charges' relaxations, the points of both curves, and the searches for lower electronic states (160 atoms): 214 s on one H200.", "HISS relaxation of the perfect supercell, and band edges in the primitive cell, in our DFT code (160 atoms): 38 s on one H200.", "r²SCAN in our DFT code: both charges' relaxations, the points of both curves, and the searches for lower electronic states (160 atoms): 710 s on 32 vCPUs (AMD EPYC).", "r²SCAN relaxation of the perfect supercell, and band edges in the primitive cell, in our DFT code (160 atoms): 28 s on 32 vCPUs (AMD EPYC).", "HSE06 in our DFT code: both charges' relaxations, the points of both curves, and the searches for lower electronic states (320 atoms): 627 s on one H100.", "HSE06 relaxation of the perfect supercell, and band edges in the primitive cell, in our DFT code (320 atoms): 21 s on one H100."]}